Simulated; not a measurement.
{"formula": "Ba2Mg6Zn", "space_group": "C2/m", "property": "optical response and colour of a metal", "method": {"name": "r²SCAN", "program": "dft", "known_error": "In our tests on 21 metals, its reflectance near 633 nm missed the measured one by 4 percentage points in the median, but by 19 to 28 in copper, TiN and AuAl₂, and in an earlier test by 38 in VN."}, "notes": ["The spectrum is that of independent particles, without local fields or spin–orbit coupling. The free electrons' damping isn't calculated, but taken as 0.1 eV. The transitions between bands are smeared by 0.1 eV, and their lifetimes, which would smooth peaks and dips, are left out.", "A reflectance is a flat surface's at normal incidence, and the colour is that of its mirror reflection in daylight. They and ε are means over polarisations. The film is free-standing and has that mean ε, and the sunlight is AM1.5G. The sphere is far smaller than the wavelength, and a value for a range is a mean over photon energy.", "The lowest plasmon is taken as the first energy at which ε₁ rises through zero with an ε₂ under 2, or under 5 if that zero is sharp. The strongest peak of energy loss can lie far higher. Over 8 eV ε₁ often grazes zero, so the plasmon can be many eV wide, and another zero could have counted. Its energy hasn't been tested against measurement."], "structure": {"cell": {"a": 10.501, "b": 6.884, "c": 7.401, "beta": 96.03}, "sites": [["Ba", "4i", 0.3387, 0, 0.1082], ["Mg", "4i", 0.1212, 0, 0.6872], ["Mg", "8j", 0.117, 0.2737, 0.3706], ["Zn", "2a", 0, 0, 0]], "relaxed_in": "r²SCAN", "starting_structure": "a calculated one from the Alexandria database"}, "values": {"unscreened_plasma_energy_of_free_electrons_eV": 3.47, "least_unscreened_plasma_energy_over_polarisations_eV": 3.3, "polarisation_of_plasmon_and_onset": "none, as they are those of the mean ε", "lowest_plasmon_eV": 9.32, "interband_onset_eV": null, "reflectance_percent": {"450 nm": 64, "550 nm": 67, "633 nm": 69, "650 nm": 69}, "permittivity_at_633_nm": {"ε1": -12, "ε2": 14}, "interband_ε2": {"0.5 eV": 99, "0.75 eV": 66, "1 eV": 39, "1.25 eV": 28, "1.5 eV": 20, "2 eV": 13, "3 eV": 6.8, "5 eV": 1.7}, "plasmonic_quality_−ε1/ε2_at_633_nm": 0.86, "colour_CIELAB": {"L*": 86, "a*": 0, "b*": 3, "C*": 3}, "sunlight_absorbed_by_an_opaque_piece_percent": 29, "daylight_through_a_10_nm_film_percent": 32, "width_of_hyperbolic_range_eV": 0.0, "absorption_of_a_small_sphere_in_water_um2_per_um3": {"400 to 700 nm": 22, "700 to 1350 nm": 4.4}, "mean_interband_ε2_from_800_to_2500_nm": 46}, "ground_state": {"method": "r²SCAN", "program": "dft", "energy_above_hull_meV_per_atom": 86, "magnetic_order": "none"}, "notes_on_the_results": {"notes": ["The free electrons' plasma energy is 3.47 eV (3.6 along a, 3.5 along b and 3.3 perpendicular to the ab plane). With the transitions between bands, the lowest plasmon lies at 9.32 eV, where the mean ε₁ rises through zero and ε₂, with the free electrons' part, is 0.25.", "The mean ε₂ of the transitions between bands is already over 1 at 0.3 eV, the lowest energy that is looked at, so no onset is given. A clear window, in which it stays under 1 just above the plasmon, is looked for only where the plasmon lies under 5 eV.", "At 633 nm, depending on the polarisation, the reflectance runs from 67 to 71%, a contrast of 4 points.", "The absorption of a small sphere of it in water has no strong, clear peak between 0.5 and 5 eV, but rises to 277 μm² per μm³ by 5 eV. The sphere's plasmon needs ε₁ near −3.5 and a small ε₂."]}, "run_times": {"this_property": ["r²SCAN single point with independent-particle optics (9 atoms, 245 k-points, 131 bands, k·p interpolation between the k-points): 2.3 min on 4 vCPUs (AMD EPYC)."]}}